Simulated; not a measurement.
{"formula": "Ag6ZnGa2", "space_group": "C2/m", "property": "relaxed structure and formation energy", "method": {"name": "r²SCAN", "program": "dft", "known_error": "On alloys and other crystals with few anions or none in our tests, it missed measured formation enthalpies by 0.05 eV per atom and volumes by 1.5% on average. Its competing phases and elements may have used any of our builds. Put on one zero, their energies agreed within 0.13 meV per atom in nine of ten, but about one magnetic run in fifty ended in another state."}, "notes": ["A learned potential took the relaxation's first steps, and DFT finished it. No distortion of lower symmetry was looked for, except any that an order of spins or orbitals brings, so the crystal may be unstable against one.", "The hull is built from a list of measured and predicted phases of these elements, in the same method. Most of those were relaxed by a learned potential and then loosely by DFT, which in a few left the potential's cell as it was.", "In our tests the cohesive energies of 22 transition metals missed by 0.4 eV per atom on average, and a compound carries its elements' errors in proportion.", "The states at the Fermi level are averaged over about 0.1 eV.", "A label such as Ag1 counts that element's sites, in the structure's order.", "The formation energy is relative to fcc Ag, hcp Zn and α-Ga.", "Our list of phases has no other structure of this formula, so none was compared."], "structure": {"cell": {"a": 9.757, "b": 4.598, "c": 8.178, "beta": 125.28}, "sites": [["Ag", "4i", 0.2058, 0, 0.883], ["Ag", "4i", 0.3218, 0, 0.3332], ["Ag", "4i", 0.4459, 0, 0.7824], ["Zn", "2a", 0, 0, 0], ["Ga", "4i", 0.1107, 0, 0.4485]], "relaxed_in": "r²SCAN", "before_relaxation": {"source": "a calculated one from the Alexandria database", "space_group": "C2/m", "cell": {"a": 9.835, "b": 4.67, "c": 8.278, "beta": 125.19}, "sites": [["Ag", "4i", 0.2063, 0, 0.8833], ["Ag", "4i", 0.3214, 0, 0.333], ["Ag", "4i", 0.4462, 0, 0.7819], ["Zn", "2a", 0, 0, 0], ["Ga", "4i", 0.1103, 0, 0.4498]]}}, "values": {"formation_energy_eV_per_atom": 0.02, "energy_above_hull_meV_per_atom": 48, "cohesive_energy_eV_per_atom": 2.69, "band_gap_eV": 0.0, "states_at_fermi_level_per_eV_per_atom": 0.24, "unenhanced_sommerfeld_coefficient_mJ_per_K2_per_mol_of_atoms": 0.57, "density_g_per_cm3": 9.45, "volume_Å3_per_atom": 16.64, "magnetic_order": "none", "dimensions_of_bonding": 3, "is_polar": false, "nearest_neighbours_Å": {"Ag–Zn": 2.68, "Ag–Ga": 2.69}, "neighbours": {"Ag1": "1 Zn at 2.68 Å, 2 Ga at 2.69 and 3.11 Å and 9 Ag at 2.79 to 3.17 Å", "Ag2": "3 Ga (1 at 2.71 and 2 at 2.75 Å), 1 Zn at 2.72 Å and 8 Ag at 2.82 to 3.19 Å", "Ag3": "2 Zn at 2.77 Å, 3 Ga (1 at 2.80 and 2 at 2.82 Å) and 9 Ag at 2.88 to 3.19 Å", "Zn": "8 Ag (2 at 2.68, 2 at 2.72 and 4 at 2.77 Å) and 2 Ga at 3.17 Å", "Ga": "8 Ag at 2.69 to 3.11 Å, 1 Ga at 2.73 Å and 1 Zn at 3.17 Å"}, "lowest_mixture_of_other_formulas": [{"formula": "Ag4ZnGa", "space_group": "Pnma", "share_of_atoms": 0.667, "formation_energy_eV_per_atom": -0.036, "structure_is_from": "Alexandria"}, {"formula": "Ag3Ga", "space_group": "R3", "share_of_atoms": 0.296, "formation_energy_eV_per_atom": -0.014, "structure_is_by_analogy": true}, {"formula": "Ga", "share_of_atoms": 0.037}], "energy_above_that_mixture_meV_per_atom": 48}, "notes_on_the_results": {"notes": ["No lower state came from starting with parallel spins."]}, "run_times": {"relaxation_and_ground_state": ["The learned potential PET-MAD, first guess at the structure, which DFT may not use (9 atoms): 10 s on 4 vCPUs (AMD EPYC).", "r²SCAN single point, 2 runs (9 atoms): 13 s (60 k-points, spin-polarised) and 16 s (240 k-points, light settings) on 4 vCPUs (AMD EPYC).", "r²SCAN single point, 3 runs (9 atoms): from 8 s (240 k-points, spin-polarised, light settings) to 12 s (576 k-points) on 16 vCPUs (AMD EPYC), summing to 28 s.", "r²SCAN relaxation, 2 runs (9 atoms): 13 s (256 k-points, 6 steps) and 28 s (576 k-points, 5 steps) on 16 vCPUs (AMD EPYC).", "r²SCAN single point with band energies (9 atoms, 324 k-points, bands at 403 k-points): 18 s on 16 vCPUs (AMD EPYC).", "Together these used 26 vCPU-minutes."]}}